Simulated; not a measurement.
{"formula": "As2Se3", "space_group": "C2/m", "property": "a dopant's or impurity's charge states, levels and formation energy", "of": {"defect": "interstitial Au"}, "series": ["Guests between the atoms in As2Se3 (C2/m)", "Au between the atoms in different crystals"], "results": {"r²SCAN+rVV10": {"method": {"name": "r²SCAN+rVV10 supercell at one k-point, searched from several starting structures in PBEsol, corrected for its size, and set against HSE06's band edges, with the energies of the states that are stable or nearly so from a larger supercell of 100 atoms at four k-points", "program": "VASP 6.6.1 for the supercells and the alignment of the band edges, and our DFT code for the host's permittivities, gap in HSE06 and competing phases, with our own scripts for the search, the relaxations and the size correction", "known_error": "As it's run here, against 10 measured levels of interstitials (all in Si or Ge), this method was 0.08 eV off on average, or 7% of the gap (18% at worst), where guessing mid-gap is 27% off. Any that it didn't find in the gap (2) count as at its edge. That passed our mark. As it's run here, against 33 measured levels of 4d and 5d metals on a site (21 in Si or Ge), this method was 0.18 eV off on average, or 14% of the gap (35% at worst), and mostly too high, where guessing mid-gap is 26% off. Any that it didn't find in the gap (5) count as at its edge. That passed our mark. For impurities of all sorts it missed our pass mark in Ge, since it lacked over a fifth of the levels and it often mistook the change from one guest to another: 29 levels were 24% of the gap off on average, and mostly too high. The tests of the method as it's run here weren't blind: the calculation, and our rules for which values count, were refined after results on those cases had been seen, though nothing was fitted to them. Formation energies were checked only for 8 interstitial 3d metals in Si, and were 0.43 eV (16%) from measured ones on average, and mostly too low.", "formation_energies": "They are VASP's, all raised by 0.01 eV, which is our DFT code's difference from it on single points at a charge of +1, each with its own elements. That is because VASP's PAW files here are lighter."}, "values": {"host_band_gap_in_HSE06_eV": 1.06, "stable_charges": [1, -1], "transition_levels": [{"charges": "+1/-1", "above_valence_band_eV": 0.61, "below_conduction_band_eV": 0.45}], "formation_energy_with_fermi_level_at_valence_band_top_eV": {"+3": 0.67, "+2": 0.89, "+1": 0.63, "0": 1.48, "-1": 1.86}, "formation_energy_with_fermi_level_in_mid_gap_eV": 1.16, "growth_for_these_energies": {"favours_the_defect": "most", "chemical_potentials_from_elements_at_0_K_eV": {"Au": -0.06}, "in_equilibrium_with": ["solid AuSe from the Materials Project", "solid AuAsSe from our own calculations"]}, "capture_of_a_carrier": {"charge_before": 0, "captures": "electron", "zero_phonon_line_eV": 0.68, "mean_phonon_energy_meV": null, "huang_rhys_factor": null, "classical_barrier_to_nonradiative_capture_eV": null, "emission_peak_if_radiative_eV": null, "emission_width_at_300_K_eV": null}}, "bader_charges": {"method": "Bader's partition of r²SCAN+rVV10's density in our DFT code, on VASP's structures and spins, in units of e. They are usually much smaller than formal charges.", "by_the_cell's_charge": {"+1": {"guest": -0.01, "nearest_neighbours": [{"element": "As", "count": 2, "mean_charge": 0.53, "in_the_perfect_crystal": 0.54}, {"element": "Se", "count": 2, "mean_charge": -0.32, "in_the_perfect_crystal": -0.4}]}, "−1": {"guest": -0.06, "nearest_neighbours": [{"element": "As", "count": 2, "mean_charge": 0.36, "in_the_perfect_crystal": 0.54}, {"element": "Se", "count": 2, "mean_charge": -0.35}]}}}, "second_code": {"method": "Our DFT code repeated the stable states in r²SCAN+rVV10 as single points on VASP's structures and spins, with its own PAW files and its own energies of the elements. It then searched each for a lower electronic state, with the spin free and the atoms held. The structures, the band edges, any change in a larger supercell and any hydrogen-like estimate are taken from the first calculation, so those aren't checked.", "levels_above_valence_band": {"(+1/−1)": {"VASP_eV": 0.61, "dft_eV": 0.61, "difference_as_percent_of_the_gap": 0.1}}, "formation_energy_from_the_elements_in_mid_gap": {"VASP_eV": 1.08, "dft_eV": 1.1, "difference_as_percent": 1.3}, "search_by_charge": {"+1": "It found no state more than 0.05 eV lower.", "−1": "It found no state more than 0.05 eV lower."}}, "g0w0": {"method": "Our DFT code ran G₀W₀ from r²SCAN, without spin–orbit coupling, on the host's own cell, with a k-mesh of 7×4×3, and on the defect's closed shells, with the supercell's 50 sites and one k-point. A closed shell's quasiparticle gives the level with the atoms held, and our own code corrects that for the cell's size, taking its charge as a point. VASP's energy of the relaxation that follows is added where an electron leaves, and subtracted where one arrives. A level that takes several electrons at once is the mean of its steps. These levels weren't converged in the cell's size or checked against measurements, and a d or f level can depend strongly on the functional from which G₀W₀ starts.", "host's_gap_eV": 1.04, "levels": {"(+1/−1)": {"r²SCAN+rVV10's_level_as_percent_of_HSE06's_gap": 58, "G₀W₀'s_level_above_its_valence_band_eV": 0.63, "as_percent_of_its_gap": 60, "steps": [{"from_charge": 1, "to_charge": 0, "G₀W₀'s_level_with_the_atoms_held_eV": 1.15, "r²SCAN+rVV10's_relaxation_energy_eV": 0.26, "change_in_a_larger_supercell_eV": 0.04}, {"from_charge": -1, "to_charge": 0, "G₀W₀'s_level_with_the_atoms_held_eV": 0.15, "r²SCAN+rVV10's_relaxation_energy_eV": 0.24, "change_in_a_larger_supercell_eV": -0.07}]}}}}, "HSE06": {"method": {"name": "HSE06 supercell at one k-point, with the atoms relaxed from where r²SCAN+rVV10 left them after a search in PBEsol, and also from where the other hybrid did, and corrected for its size, with r²SCAN+rVV10's changes of energy in a larger supercell of 100 atoms at four k-points", "program": "Our DFT code, after the semilocal runs in VASP 6.6.1, with our own scripts for the search, the relaxations and the size correction", "known_error": "As it's run here, against 9 measured levels of interstitials (all in Si or Ge), this method was 0.13 eV off on average, or 12% of the gap (28% at worst), where guessing mid-gap is 26% off. Any that it didn't find in the gap (2) count as at its edge. That missed our pass mark, since it lacked over a fifth of the levels. It gave no value for 1 more. As it's run here, against 33 measured levels of 4d and 5d metals on a site (21 in Si or Ge), this method was 0.12 eV off on average, or 10% of the gap (32% at worst), and mostly too high, where guessing mid-gap is 26% off. Any that it didn't find in the gap (6) count as at its edge. That passed our mark. For impurities of all sorts it missed our pass mark in Ge, since it lacked over a fifth of the levels and it often mistook the change from one guest to another: 30 levels were 24% of the gap off on average, and mostly too high. The tests of the method as it's run here weren't blind: the calculation, and our rules for which values count, were refined after results on those cases had been seen, though nothing was fitted to them."}, "values": {"host_band_gap_eV": 1.02, "stable_charges": [3, 1, -1], "transition_levels": [{"charges": "+3/+1", "above_valence_band_eV": 0.09, "below_conduction_band_eV": 0.93}, {"charges": "+1/-1", "above_valence_band_eV": 0.68, "below_conduction_band_eV": 0.34}]}}, "DD-RSH-CAM": {"method": {"name": "DD-RSH-CAM supercell at one k-point, with the atoms relaxed from where r²SCAN+rVV10 left them after a search in PBEsol, and also from where the other hybrid did, and corrected for its size, with r²SCAN+rVV10's changes of energy in a larger supercell of 100 atoms at four k-points", "program": "Our DFT code, after the semilocal runs in VASP 6.6.1, with our own scripts for the search, the relaxations and the size correction", "known_error": "As it's run here, against 9 measured levels of interstitials (all in Si or Ge), this method was 0.23 eV off on average, or 20% of the gap (54% at worst), and mostly too high, where guessing mid-gap is 26% off. Any that it didn't find in the gap (2) count as at its edge. That missed our pass mark, since it lacked over a fifth of the levels. It gave no value for 1 more. As it's run here, against 31 measured levels of 4d and 5d metals on a site (21 in Si or Ge), this method was 0.17 eV off on average, or 13% of the gap (32% at worst), and mostly too high, where guessing mid-gap is 25% off. Any that it didn't find in the gap (6) count as at its edge. That passed our mark. It gave no value for 2 more. For impurities of all sorts it missed our pass mark in Ge, since it lacked over a fifth of the levels and it often mistook the change from one guest to another: 30 levels were 23% of the gap off on average, and mostly too high. The tests of the method as it's run here weren't blind: the calculation, and our rules for which values count, were refined after results on those cases had been seen, though nothing was fitted to them."}, "values": {"host_band_gap_eV": 0.94, "stable_charges": [1, -1], "transition_levels": [{"charges": "+1/-1", "above_valence_band_eV": 0.66, "below_conduction_band_eV": 0.28}]}}}, "formation_energy_from_the_elements_in_mid_gap": {"about": "The guest comes from its element at 0 K, and any atom that it replaces returns to its own, so no compound limits their chemical potentials. The Fermi level is in the middle of HSE06's gap, and each method has its own lowest charge there. The elements have r²SCAN's structures and magnetic orders in each method, but for weak moments and moves worth under 0.05 eV, and any change that r²SCAN found in a larger supercell is added in each. Unless it's noted otherwise, the r²SCAN and rev-vdW-DF2 values are VASP's, shifted by our DFT code's difference from it on single points in r²SCAN. The HSE06 value comes from the same code and supercells as its levels, with no dispersion forces. The rev-vdW-DF2 value comes from single points in VASP on r²SCAN's structures and spins, at each charge within 0.5 eV of the lowest in r²SCAN. HSE06's and rev-vdW-DF2's formation energies haven't been checked against measurements.", "r²SCAN+rVV10": {"program": "VASP, shifted towards our DFT code", "charge": 1, "energy_eV": 1.1}, "HSE06": {"program": "our DFT code", "charge": 1, "energy_eV": 0.94, "by_charge_with_fermi_level_at_valence_band_top_eV": {"+3": 0.24, "−1": 1.79}}, "rev-vdW-DF2": {"program": "VASP, shifted towards our DFT code", "charge": 1, "energy_eV": 1.19}}, "explaining_quantities": {"about": "These are for the first supercell, and the charges that came out stable, except those whose energy is only an estimate. Each functional relaxes from the last one's structure, and stops once it's predicted to gain under 8 meV more (16 in r²SCAN, after its first step), so distances may be a few hundredths of an Å off its own minimum, or still the last one's. One k-point can split bonds that should be equal, by as much as 6% for a soft centre in a narrow gap, and so a splitting of that size doesn't show a real distortion. A guest's move off its site may be false too. Orbitals are Kohn–Sham ones at the supercell's one k-point, which misses the band edges, and count from that functional's own valence-band top with no correction for the cell's charge, so they aren't transition levels. The nearest atoms needn't all be bonded.", "host_band_edges_on_r²SCAN+rVV10's_structure_with_the_mean_potentials_aligned": {"r²SCAN+rVV10": {"valence_band_top_eV": 0.0, "conduction_band_bottom_eV": 0.74}, "HSE06": {"valence_band_top_eV": -0.15, "conduction_band_bottom_eV": 0.91}}, "host_static_permittivity_in_r²SCAN_principal_values": [13.2, 77.5, 100.7], "r²SCAN+rVV10": {"moments_and_shares": "within VASP's atomic spheres", "by_charge": {"+1": {"nearest_atoms_Å": {"Se": [2.42, 2.87], "As": [2.44, 2.68]}, "largest_move_of_a_host_atom_Å": 0.71, "the_cell's_moment_μB": 0, "highest_filled_orbital": {"eV": -0.12, "percent_on_the_guest": 2}, "lowest_empty_orbital": {"eV": 0.91, "percent_on_the_guest": 6}}, "-1": {"nearest_atoms_Å": {"Se": [2.46, 2.46], "As": [2.59, 2.59]}, "largest_move_of_a_host_atom_Å": 0.78, "the_cell's_moment_μB": 0, "highest_filled_orbital": {"eV": 0.07, "percent_on_the_guest": 2}, "lowest_empty_orbital": {"eV": 1.05, "percent_on_the_guest": 0}}}}, "HSE06": {"moments_and_shares": "Hirshfeld's and Voronoi's, in our DFT code", "by_charge": {"+3": {"nearest_atoms_Å": {"Se": [2.43, 2.49, 2.59], "As": [2.57]}, "largest_move_of_a_host_atom_Å": 1.24, "the_cell's_moment_μB": 0, "highest_filled_orbital": {"eV": -0.17, "percent_on_the_guest": 1}, "lowest_empty_orbital": {"eV": 1.12, "percent_on_the_guest": 4}}, "+1": {"nearest_atoms_Å": {"Se": [2.42, 2.91], "As": [2.45, 2.76]}, "largest_move_of_a_host_atom_Å": 0.75, "the_cell's_moment_μB": 0, "highest_filled_orbital": {"eV": -0.17, "percent_on_the_guest": 1}, "lowest_empty_orbital": {"eV": 1.32, "percent_on_the_guest": 3}}, "-1": {"nearest_atoms_Å": {"Se": [2.47, 2.47], "As": [2.58, 2.58]}, "largest_move_of_a_host_atom_Å": 0.78, "the_cell's_moment_μB": 0, "highest_filled_orbital": {"eV": 0.05, "percent_on_the_guest": 3}, "lowest_empty_orbital": {"eV": 1.44, "percent_on_the_guest": 0}}}}, "DD-RSH-CAM": {"moments_and_shares": "Hirshfeld's and Voronoi's, in our DFT code", "by_charge": {"+1": {"nearest_atoms_Å": {"Se": [2.43, 2.9], "As": [2.46, 2.77]}, "largest_move_of_a_host_atom_Å": 0.75, "the_cell's_moment_μB": 0, "highest_filled_orbital": {"percent_on_the_guest": 1}, "lowest_empty_orbital": {"eV": 1.24, "percent_on_the_guest": 3}}, "-1": {"nearest_atoms_Å": {"Se": [2.47, 2.47], "As": [2.6, 2.6]}, "largest_move_of_a_host_atom_Å": 0.79, "the_cell's_moment_μB": 0, "highest_filled_orbital": {"eV": 0.06, "percent_on_the_guest": 2}, "lowest_empty_orbital": {"eV": 1.34, "percent_on_the_guest": 0}}}}}, "structure": {"host": {"relaxed_in": "r²SCAN+rVV10", "relaxed_by": "our DFT code", "cell": {"a": 13.681, "b": 3.733, "c": 9.505, "beta": 94.74}, "sites": [["As", "4i", 0.1153, 0, 0.4327], ["As", "4i", 0.2954, 0, 0.8623], ["Se", "4i", 0.131, 0, 0.966], ["Se", "4i", 0.2728, 0, 0.3345], ["Se", "4i", 0.4666, 0, 0.7111]], "starting_structure": "a measured one from the Crystallography Open Database"}, "defect_in_r²SCAN+rVV10": {"supercell_vectors_Å": [[-0.808, 0.0, 9.471], [6.841, -9.333, 0.016], [6.841, 9.333, 0.016]], "the_16_nearest_atoms_from_the_guest_by_charge_Å": {"+1": [["Se", -1.17, -1.53, 1.46], ["As", 0.99, 0.84, -2.07], ["As", -2.25, 1.3, -0.67], ["Se", 2.6, -1.02, 0.64], ["Se", -1.16, 2.93, 0.84], ["As", 1.03, -2.83, -1.81], ["Se", 0.09, -1.07, -3.36], ["Se", 0.93, 0.85, 3.35], ["As", -2.11, -2.93, -0.3], ["Se", 2.51, 2.69, 0.55], ["Se", 0.03, 2.79, -3.08], ["As", 3.27, 0.88, 2.45], ["Se", 3.31, 0.87, -2.53], ["Se", -4.3, 0.92, 0.5], ["As", -3.6, -0.98, 2.47], ["Se", -3.51, -1.0, -2.61]], "-1": [["Se", 1.03, 0.92, -2.04], ["Se", -1.03, -0.92, 2.04], ["As", -2.43, 0.77, -0.48], ["As", 2.43, -0.77, 0.48], ["Se", -0.4, 2.74, 1.6], ["Se", 0.4, -2.74, -1.6], ["As", -1.87, -2.83, -0.71], ["As", 1.87, 2.84, 0.7], ["As", 0.25, 0.9, 3.39], ["As", -0.25, -0.89, -3.39], ["Se", 2.97, 0.96, 2.06], ["Se", -2.97, -0.96, -2.07], ["Se", -2.66, 2.68, -2.01], ["Se", 2.67, -2.67, 2.01], ["As", 0.22, -2.74, 3.35], ["As", -0.22, 2.74, -3.35]]}}}, "notes": {"on all the methods": ["Charges from +3 to −1 were calculated, in a supercell of 50 atoms whose images lie 9.5 Å apart. There, at one mean-value k-point, away from Γ, VASP relaxed 182 defect structures with PBEsol, and then, with r²SCAN+rVV10, the best at each charge that the defect held. A relaxation stops, often at its first step in the second functional, once it is predicted to gain under 4 meV more in the first or 8 meV in the second (16 after its first step), and that gain is counted. One that runs out of steps may have up to 50 meV left. The size correction (after Kumagai and Oba) uses a static permittivity of 13 to 101 by axis. Of the structures in PBEsol, 120 began from random places, at charges of +3, +2, +1, 0 and −1, and 22 of these came to no usable end. An earlier best structure at each such charge was also relaxed further in PBEsol, towards a tolerance of 0.2 meV. Where PBEsol left other forms near the best there, the lowest few were relaxed in r²SCAN+rVV10 too. Last, eight in PBEsol began from the best structure of a nearby charge. That stage, with its finds carried to nearby charges, lowered the first supercell's own state by 0.19 eV at +3, 0.16 eV at +1 and 0.31 eV at 0. Since the first supercell's size can decide between close structures, four more of them, at charges of +3 and +1, were relaxed in r²SCAN+rVV10 in a larger one too. No clearly lower state came of that.", "Only its likeliest places and some random ones were calculated, so a lower one may have been missed.", "A guest that takes a host atom's site, and leaves that atom between the others, can count as this defect too, but the search often misses such forms. The values aren't compared with those of the two as separate defects, which may cost less.", "Only the nearest neighbours are listed, so longer bonds may be left out.", "Every value leaves out spin–orbit coupling, which in r²SCAN+rVV10 hardly changes the host's gap. It is strong in the 5d shell of Au, so any level or spin that involves that shell is less sure.", "The host was relaxed with its symmetry kept. On a coarser k-mesh that both codes took, VASP's gap with the supercell's PAW files differs from our DFT code's in HSE06 by −0.013 eV (−1.2%), and in DD-RSH-CAM by +0.009 eV (+0.9%).", "DD-RSH-CAM's share of exact exchange comes from the electronic permittivity in r²SCAN, and wasn't made self-consistent. Fitted to the screening in the random-phase approximation on r²SCAN's bands, its inverse range is 1.22 Å⁻¹.", "The search can still miss a lower structure. In 91 settled defects of a random sample, twelve further random starting structures at each charge that they held lowered the least energy at some Fermi level by over 0.1 eV in 11, in r²SCAN's first supercell. The median of those falls was 0.4 eV (17% of the gap), and the largest 1.9 eV. Counting unstable charges too, 27 of 424 states fell by over 0.1 eV. This record's search had one more round than was tested there, and how often that still misses a structure wasn't measured.", "At a charge of +3, +1 and 0, the search's last stage replaced its earlier state, for a gain of under 0.5 eV. That earlier state could still be the lower in a larger supercell or a hybrid.", "To scale any error here, 0.1 eV is 9.4% of this crystal's gap in HSE06. The tests and other runs of ours that the methods' notes cite mostly used earlier builds of the programs."], "on r²SCAN+rVV10": ["Aligned by the mean electrostatic potential, HSE06's valence-band top lies 0.15 eV below r²SCAN+rVV10's, and its conduction-band bottom 0.17 eV above r²SCAN+rVV10's, whose gap is 0.74 eV with the supercell's settings. Unless it is said below, a deep level stays put while those edges move, so its depth changes by that edge's shift.", "With r²SCAN+rVV10, VASP also relaxed the states that are stable or nearly so in a larger supercell, of 100 atoms whose images lie 13.7 Å apart, and corrected them likewise. That changed their energies by +0.30 eV at +3, +0.18 eV at +2, +0.14 eV at +1, +0.17 eV at 0 and +0.11 eV at −1. In that cell they and the perfect crystal were last relaxed with four k-points in place of one, which by itself changed their energies by up to 0.10 eV, except that a state with a trapped or a widely spread carrier kept one, and takes that change from a state without it. The results include those changes, while the structures and the relaxation that follows a capture are the first cell's. Any other charge takes the change of the nearest one that was repeated. Counting from the valence-band top, the first cell alone gave (+3/+1) at 0.06 eV; (+1/−1) at 0.63 eV. A still larger cell might move the formation energy by up to as much again, either way.", "The level (+1/−1) takes more than one electron at once (negative U), and there the charge 0 lies 0.23 eV higher.", "At a charge of +1, it has 2 Se at 2.42 to 2.87 Å and 2 As at 2.44 to 2.68 Å, and one Se atom has moved 0.7 Å away from it. At a charge of −1, it has 2 Se at 2.46 Å and 2 As at 2.59 Å, and 2 Se atoms have moved 0.8 Å away from it.", "At a charge of +3 it or the atoms near it can rearrange, but the best such structure that was found misses being stable by 0.04 eV where it comes nearest: it has 3 Se at 2.43 to 2.62 Å and 1 As at 2.55 Å, and one Se atom has moved 1.3 Å away from it, and two Se have formed a bond of 2.39 Å.", "From its element at 0 K, whatever else that would form, it costs 0.06 eV less.", "At a charge of 0 the defect can capture an electron from the conduction-band bottom, which frees 0.68 eV. The atoms then rearrange, by 46.3 amu^½ Å in mass-weighted distance, and give 0.42 eV to phonons, so the emission peaks at 0.26 eV. Of that relaxation, 0.07 eV is the correction for the cell's size, mostly for the ions' polarisation beyond it. The motion and its forces are only those within the cell. An atom moves by 1.5 Å or more, even to the nearest copy of the final structure. Any error in HSE06's gap passes into these energies. So this capture's relaxation probably includes a step from one well to another, which one pair of parabolas doesn't describe, and no phonon energy, Huang–Rhys factor, barrier or width is given. This capture is at the level (0/−1), 0.38 eV above the valence-band top and 0.68 eV below the conduction-band bottom. That isn't among the levels above, since the state at a charge of 0 misses being stable by 0.23 eV where it comes nearest. In that state, with one unpaired electron and 44% of the atoms' spin on two Se and one As, it has 2 Se at 2.45 to 2.73 Å and 2 As at 2.46 to 2.61 Å, and one Se atom has moved 0.7 Å away from it. With the atoms held, the captured electron's level lies near its band as the supercell's own run has that, which needn't be at the edge from which these energies count. So it may be mixed with that band's states, which would weaken the forces, and the phonons' energy, the Huang–Rhys factor and any emission's width aren't settled. This isn't the light of a transition within Au's own d or f shells, which wasn't calculated. By these energies so much of what the capture frees goes to phonons that it would hardly give light, so its peak is only for information. In our tests of an earlier version of this method in GaN, emission peaks were 0.15 to 0.9 eV too low, or 4 to 26% of its gap. This capture's relaxation rests on one k-point in the first supercell, and has no usable check on more. ", "Where Au has a partly filled d or f shell, its levels are less sure, since r²SCAN misplaces such a shell.", "At a charge of +2, where it isn't stable, the last carriers may be the band's own, which only so small a cell holds near the defect.", "The chemical potentials rest on energies at 0 K in r²SCAN+rVV10, by our DFT code, of the elements, the host and any competing phases, each relaxed within its symmetry and searched for lower magnetic states in small cells. Those phases were picked from lists of known and predicted crystals by earlier calculations and learned potentials' estimates, so one may have been missed. Unmeasured cells that seem to be only the host with a little of the guest weren't counted.", "The potentials depend on a compound of which our lists have no measured structure. If it isn't really so stable, the defect would usually cost less."], "on HSE06": ["Our DFT code then relaxed the perfect cell and seven of the defect's structures in HSE06, on the same lattice but without dispersion forces. The perfect cell's atoms moved by up to 0.03 Å, which gained 0.09 eV, and the defect's structures were given the same moves beforehand. The valence-band top and the gap of 1.02 eV are HSE06's by our DFT code for the crystal's own cell, whose atoms were relaxed likewise, but on a k-mesh and with its symmetry kept. That narrowed the gap by 0.04 eV.", "At each structure's end our DFT code searched for a lower electronic state, with the net spin free. The atoms were held in that search, so it can miss a state that is lower only once they have moved. For the states that count it found none more than 0.03 eV lower.", "At a charge of +3 the defect was also relaxed from the structure and spin that it has in DD-RSH-CAM, which gave no clearly lower state that it holds tightly.", "With r²SCAN+rVV10, VASP also relaxed the states that are stable or nearly so in a larger supercell, of 100 atoms whose images lie 13.7 Å apart, and corrected them likewise. That changed their energies by +0.30 eV at +3, +0.18 eV at +2, +0.14 eV at +1, +0.17 eV at 0 and +0.11 eV at −1. In that cell they and the perfect crystal were last relaxed with four k-points in place of one, which by itself changed their energies by up to 0.10 eV, except that a state with a trapped or a widely spread carrier kept one, and takes that change from a state without it. HSE06 wasn't run in that cell, and its energies at those charges are given the same changes. Any other charge takes the change of the nearest one that was repeated.", "As the Fermi level rises through the gap, the defect's charge goes from +3 to +1, then −1. (+3/+1) lies 0.09 eV above the valence-band top and 0.93 eV below the conduction-band bottom. It takes more than one electron at once (negative U), and there the charge +2 lies 0.31 eV higher. (+1/−1) lies 0.68 eV above the valence-band top and 0.34 eV below the conduction-band bottom. It takes more than one electron at once (negative U), and there the charge 0 lies 0.25 eV higher.", "Counting from the valence-band top, the study from r²SCAN+rVV10's energies, in HSE06's gap of 1.06 eV on r²SCAN's structure, has (+1/−1) at 0.61 eV.", "At a charge of +3, it has 3 Se at 2.43 to 2.59 Å and 1 As at 2.57 Å, and one Se atom has moved 1.2 Å off its site, and two Se have formed a bond of 2.36 Å. At a charge of +1, it has 2 Se at 2.42 to 2.91 Å and 2 As at 2.45 to 2.76 Å, and one Se atom has moved 0.7 Å away from it. At a charge of −1, it has 2 Se at 2.47 Å and 2 As at 2.58 Å, and 2 Se atoms have moved 0.8 Å away from it.", "The defect's own relaxation in HSE06 gained 0.18 eV at +3, 0.05 eV at +2, 0.06 eV at +1, 0.08 eV at 0 and 0.08 eV at −1.", "The following capture's numbers are only for information, and aren't settled, since one of its two states isn't counted as stable. At a charge of 0 the defect can capture an electron from the conduction-band bottom, which frees 0.59 eV. The atoms then rearrange, by 48.0 amu^½ Å in mass-weighted distance, and give 0.43 eV to phonons, so the emission peaks at 0.16 eV. Of that relaxation, 0.09 eV is the correction for the cell's size, mostly for the ions' polarisation beyond it. The motion and its forces are only those within the cell. An atom moves by 1.5 Å or more, even to the nearest copy of the final structure. Any error in HSE06's gap passes into these energies. So this capture's relaxation may include a step from one well to another, which one pair of parabolas doesn't describe, and no phonon energy, Huang–Rhys factor, barrier or width is given. This capture is at the level (0/−1), 0.43 eV above the valence-band top and 0.59 eV below the conduction-band bottom. That isn't among the levels above, since the state at a charge of 0 misses being stable by 0.25 eV where it comes nearest. In that state, with one unpaired electron and 45% of the atoms' spin on one As and two Se, it has 2 As at 2.43 to 2.72 Å and 2 Se at 2.45 to 2.83 Å, and one Se atom has moved 0.8 Å away from it.", "Where Au has a partly filled d or f shell, its levels are less sure, since its starting structures and spins come from semilocal functionals, and a hybrid too can misplace such a shell. That near the valence-band top, and at so high a charge, (+3/+1) may not lie in the gap at all, given the error of the correction for the cell's size."], "on DD-RSH-CAM": ["Our DFT code then relaxed the perfect cell and seven of the defect's structures in DD-RSH-CAM, on the same lattice but without dispersion forces. The perfect cell's atoms moved by up to 0.02 Å, which gained 0.05 eV, and the defect's structures were given the same moves beforehand. The valence-band top and the gap of 0.94 eV are DD-RSH-CAM's by our DFT code for the crystal's own cell, whose atoms were relaxed likewise, but on a k-mesh and with its symmetry kept. That narrowed the gap by 0.02 eV. DD-RSH-CAM's share of exact exchange falls from 100% at short range to 6% at long range, which is the inverse of the crystal's electronic permittivity, and is half way between at 0.4 Å.", "At each structure's end our DFT code searched for a lower electronic state, with the net spin free. The atoms were held in that search, so it can miss a state that is lower only once they have moved. For the states that count it found none more than 0.03 eV lower.", "At a charge of +3 the defect was also relaxed from the structure and spin that it has in HSE06, which gave no clearly lower state that it holds tightly.", "With r²SCAN+rVV10, VASP also relaxed the states that are stable or nearly so in a larger supercell, of 100 atoms whose images lie 13.7 Å apart, and corrected them likewise. That changed their energies by +0.30 eV at +3, +0.18 eV at +2, +0.14 eV at +1, +0.17 eV at 0 and +0.11 eV at −1. In that cell they and the perfect crystal were last relaxed with four k-points in place of one, which by itself changed their energies by up to 0.10 eV, except that a state with a trapped or a widely spread carrier kept one, and takes that change from a state without it. DD-RSH-CAM wasn't run in that cell, and its energies at those charges are given the same changes. Any other charge takes the change of the nearest one that was repeated.", "As the Fermi level rises through the gap, the defect's charge goes from +1 to −1. (+1/−1) lies 0.66 eV above the valence-band top and 0.28 eV below the conduction-band bottom. It takes more than one electron at once (negative U), and there the charge 0 lies 0.25 eV higher.", "Counting from the valence-band top, the study from r²SCAN+rVV10's energies, in HSE06's gap of 1.1 eV, has (+1/−1) at 0.61 eV. That puts (+1/−1) 0.45 eV below HSE06's conduction-band bottom.", "At a charge of +1, it has 2 Se at 2.43 to 2.90 Å and 2 As at 2.46 to 2.77 Å, and one Se atom has moved 0.8 Å away from it. At a charge of −1, it has 2 Se at 2.47 Å and 2 As at 2.60 Å, and 2 Se atoms have moved 0.8 Å away from it.", "At a charge of +3 it can rearrange, but the best such structure that was found misses being stable by 0.04 eV where it comes nearest: it has 3 Se at 2.43 to 2.67 Å and 1 As at 2.60 Å, and one Se atom has moved 1.3 Å away from it, and two Se have formed a bond of 2.38 Å.", "The defect's own relaxation in DD-RSH-CAM gained 0.08 eV at +3, 0.03 eV at +2, 0.06 eV at +1, 0.07 eV at 0 and 0.05 eV at −1.", "The following capture's numbers are only for information, and aren't settled, since one of its two states isn't counted as stable. At a charge of 0 the defect can capture an electron from the conduction-band bottom, which frees 0.53 eV. The atoms then rearrange, by 47.4 amu^½ Å in mass-weighted distance, and give 0.42 eV to phonons, so the emission peaks at 0.10 eV. Of that relaxation, 0.08 eV is the correction for the cell's size, mostly for the ions' polarisation beyond it. The motion and its forces are only those within the cell. An atom moves by 1.5 Å or more, even to the nearest copy of the final structure. Any error in DD-RSH-CAM's gap passes into these energies. So this capture's relaxation may include a step from one well to another, which one pair of parabolas doesn't describe, and no phonon energy, Huang–Rhys factor, barrier or width is given. This capture is at the level (0/−1), 0.41 eV above the valence-band top and 0.53 eV below the conduction-band bottom. That isn't among the levels above, since the state at a charge of 0 misses being stable by 0.25 eV where it comes nearest. In that state, with one unpaired electron and 42% of the atoms' spin on one As and two Se, it has 2 As at 2.46 to 2.71 Å and 2 Se at 2.46 to 2.81 Å, and one Se atom has moved 0.8 Å away from it.", "Where Au has a partly filled d or f shell, its levels are less sure, since its starting structures and spins come from semilocal functionals, and a hybrid too can misplace such a shell."]}, "run_times": ["HSE06 single point, with a search for lower states, in our DFT code, 2 runs (50 to 51 atoms): 123 to 201 s each on 8 vCPUs (AMD EPYC, Intel Xeon).", "HSE06 relaxation, with a search for lower states, in our DFT code, 10 runs (50 to 51 atoms): 228 to 1,147 s each on 8 vCPUs (AMD EPYC, Intel Xeon).", "HSE06 band edges of the host in our DFT code, 2 runs (10 atoms): 59 to 85 s each on 16 vCPUs (Intel Xeon).", "HSE06 relaxation of the host's own cell in our DFT code (10 atoms): 69 s on 8 vCPUs (AMD EPYC).", "DD-RSH-CAM single point, with a search for lower states, in our DFT code, 2 runs (50 to 51 atoms): 400 to 426 s each on 8 vCPUs (Intel Xeon).", "DD-RSH-CAM relaxation, with a search for lower states, in our DFT code, 9 runs (50 to 51 atoms): 427 to 7,149 s each on 8 vCPUs (AMD EPYC, Intel Xeon).", "DD-RSH-CAM band edges of the host in our DFT code, 2 runs (10 atoms): 74 to 125 s each on 16 vCPUs (Intel Xeon).", "DD-RSH-CAM relaxation of the host's own cell in our DFT code (10 atoms): 66 s on 8 vCPUs (AMD EPYC).", "HSE06 single point of a reference in our DFT code (1 atoms): 9 s on 8 vCPUs (AMD EPYC).", "r²SCAN+rVV10 single point, with a search for lower states, in our DFT code, 3 runs (50 to 51 atoms): 43 to 179 s each on 8 vCPUs (AMD EPYC, Intel Xeon).", "r²SCAN+rVV10 single point of a reference in our DFT code (1 atoms): 4 s on 8 vCPUs (AMD EPYC).", "G₀W₀ of the host in our DFT code (10 atoms): 166 s on 16 vCPUs (Intel Xeon).", "G₀W₀ of a doped supercell in our DFT code, 2 runs (51 atoms): 58 s each on 16 vCPUs (AMD EPYC)."]}